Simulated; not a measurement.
{"fragment": "SiHI", "formula": "SiHI", "face": "tetragonal MoSi₂(112)", "about": "Part of a network of reactions for the thermal atomic layer deposition of MoSi2 on itself. The slab was cut from the crystal at rev-vdW-DF2's lattice (a = 3.215, c = 7.867 Å), and is 8.3 Å thick, with its lowest 57% of atoms held and Si outermost. In rev-vdW-DF2 it had the lowest surface energy of 19 endings of 9 low-index faces that aren't polar, each in its smallest cell, at chemical potentials midway between those of the film's equilibria with its two neighbouring solids. In rev-vdW-DF2's tests of this slab with Cl, CO and an adatom, a finer k-mesh than the energies' moved an energy of adsorption by up to 0.02 eV (1.8%), a wider cell (where the site was the same) by 0.03 eV (2.3%), and more held layers by 0.09 eV (7.4%), where the percentages are of those energies' mean size. Its outer atoms shift off their symmetric places, in patterns that lie within 0.02 eV a cell of one another. The film is taken to be this form of the crystal, though it may grow in another, or be amorphous.", "method": "Plane-wave PAW DFT. rev-vdW-DF2 made the structures and vibrations, from starts that learned potentials proposed, and r²SCAN+rVV10, optB88-vdW and RPBE are single points on those structures. optB88-vdW is close kin to rev-vdW-DF2, so their agreement shows little, and RPBE has no dispersion, so it binds large fragments too weakly. A star marks what is adsorbed. Each fragment is alone in its cell on a clean face, where a film that grows is crowded and rough. Energies are electronic, with no zero-point energy unless they say so. The slab is Mo24Si60, with its lowest 48 atoms held, in a cell of 1.24 nm² by 25 Å, with a dipole correction. Its k-mesh is 2×2 shifted for structures and 3×3 for energies, which are extrapolated from a Gaussian smearing of 0.2 eV. Each energy had a search for lower electronic states. rev-vdW-DF2's also tested for a magnet, and the other methods have spin only where it found one. Free molecules and solids were relaxed in rev-vdW-DF2 too, in cells and meshes of their own, and each method has one cutoff for them and the slab. Atoms count as bonded within 1.22 times the sum of their covalent radii plus 0.1 Å, and hollows of different stacking aren't told apart. Wavenumbers are with the slab held still, so by the reduced mass the stretch of a bond to one of its atoms is too low, by up to about half where that atom is much the lighter.", "search": "The learned potential PET-MAD relaxed 40 starts, which were made by docking it at random sites. It then tried 16 changes to the lowest. Another learned potential relaxed 96 more starts. DFT relaxed 5 of the proposed structures.", "known_errors": ["Against 9 binding energies of H, O and small molecules on Ru, Rh and Ir, derived from measurements, the mean absolute error was 0.33 eV (29% of the mean size) in rev-vdW-DF2, 0.49 (43%) in r²SCAN+rVV10, 0.33 (29%) in optB88-vdW and 0.29 (25%) in RPBE. In rev-vdW-DF2, all of them were too strong. RPBE's error is mostly that of NH₃ and two alkanes, which it binds too weakly or not at all. In rev-vdW-DF2, 7 differences between them of over 0.2 eV (0.61 on average) were 25% off, and 100% had the right sign. So rev-vdW-DF2 missed our pass mark (0.2 eV and 25%, with differences under 50% off and 85% right in sign). Trends between faces are barely tested. No measured case had a halogen, a precursor or a large ligand, or was on Mo or a compound.", "A random 75 early fragments were searched again, about three times as hard and from another seed. In rev-vdW-DF2 that found a state over 0.1 eV lower (3% of a mean formation energy) in 6 of them, by at most 0.8 eV. The larger ones among them had had about 50 to 65 starts on PET-MAD, where later ones have 112."], "first_starts_that_became_something_else_on_PET-MAD": {"SiH* + I*": 4, "H* + I* + Si*": 1}, "formation_energy_eV": {"reaction": "SiH4(g) + HI(g) → SiHI* + 2 H2(g)", "rev-vdW-DF2": -1.57, "r²SCAN+rVV10": -1.66, "optB88-vdW": -1.54, "RPBE": -0.92, "range": "0.74 eV, 52% of their mean size (0.12 eV without RPBE)", "signs": "agree"}, "in_rev-vdW-DF2": {"bonded": "Si to 1 Mo and 1 Si", "bonds_to_the_slab_Å": {"Si1–Si(s)": [2.27], "Si1–Mo(s)": [2.55]}, "own_bonds_Å": {"Si1–H2": 1.5, "Si1–I3": 2.51}, "bader_charge_e": -0.0, "bader_charges_e": {"Si1": 1.1, "H2": -0.62, "I3": -0.48}, "work_function_eV": {"clean": 4.58, "with_it": 4.76}, "d_band_centre_of_the_bonded_atoms_when_clean_eV": -0.28, "largest_move_of_a_slab_atom_Å": 0.25, "wavenumbers_cm-1": "12 31 71 225 257 379 522 688 2110", "poses_and_their_eV_above_it_on_the_structures_mesh": [["Si to 1 Mo and 1 Si", 0.0], ["Si to 1 Mo and 1 Si", 0.04], ["Si to 2 Si", 0.05]], "structure_Å": "Si1 0.00 0.00 1.35; H2 -1.01 0.81 2.10; I3 1.81 -0.49 3.02; Mo(s) 0.59 0.23 -1.13; Si(s) -0.86 -1.72 0.13"}, "run_times": ["a search for a fragment's poses with the learned potential PET-MAD (87 atoms): 178 s on 16 vCPUs (AMD EPYC).", "relaxations with a learned potential, and not DFT (87 atoms): 18 s on one shared H100.", "rev-vdW-DF2 relaxation of a slab, 6 runs (84 to 87 atoms): 23 to 212 s each on 16 vCPUs (AMD EPYC).", "rev-vdW-DF2 single point on a slab, with a search for lower electronic states, 3 runs (84 to 87 atoms): 16 to 257 s each on 16 vCPUs (AMD EPYC).", "r²SCAN+rVV10 single point on a slab, with a search for lower electronic states, 2 runs (84 to 87 atoms): 92 to 121 s each on 16 vCPUs (AMD EPYC).", "optB88-vdW single point on a slab, with a search for lower electronic states, 2 runs (84 to 87 atoms): 29 to 56 s each on 16 vCPUs (AMD EPYC).", "RPBE single point on a slab, with a search for lower electronic states, 2 runs (84 to 87 atoms): 37 to 41 s each on 16 vCPUs (AMD EPYC).", "rev-vdW-DF2 force constants of an adsorbate by finite differences in the DFT code (87 atoms): 229 s on 16 vCPUs (AMD EPYC)."]}